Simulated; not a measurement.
{"formula": "As2Se3", "space_group": "C2/m", "property": "surface energy and band edges", "of": {"face": "(2 0 1)", "termination": "Se, with Se at 0.58 Å and As at 1.15 Å beneath it as cut"}, "method": {"name": "r²SCAN+rVV10 on a slab, with HSE06 for the band edges that are marked so", "program": "dft", "known_error": "In our tests on ten faces, ionisation energies were on average 0.4 eV off in HSE06 and 0.8 in r²SCAN, and up to 1.1 and 1.7 too low (MgO), and seven faces' affinities 0.3 and 0.4 eV off on average, and up to 0.9 and 1.2; the surface energy is untested."}, "notes": ["The band edges are the crystal's own, and leave out the face's states in the gap.", "Layers, chains or molecules can stay where the learned potential left them, with forces under the limit, so the outer atoms' moves are unsure.", "The cut breaks no bond between nearest neighbours.", "The slab is bare and stoichiometric. A learned potential (PET-OMat) chose its cut and starting positions, from which r²SCAN+rVV10 relaxed it, with its middle held. A reconstruction may have been missed.", "The remaining notes are on the crystal's structure and ground state.", "The measured crystal that matches it was made under high pressure, and may be only metastable at normal pressure.", "A real form can lie above another if it is made at high pressure or temperature. DFT can also misrank two forms, as r²SCAN puts rutile above anatase, and hcp Co above bcc."], "caution": "The crystal's structure or ground state is in some doubt; see the notes after the results.", "values": {"surface_energy_J_per_m2": 0.22, "ionisation_energy_eV": 5.34, "electron_affinity_eV": 4.57, "ionisation_energy_hse06_eV": 5.49, "electron_affinity_hse06_eV": 4.43, "gap_at_face_eV": 0.63, "empty_surface_states_below_conduction_bottom_eV": 0.14, "tensile_surface_stress_averaged_over_directions_N_per_m": 0.2, "outer_atoms_move_out_from_slab_middle_A": {"Se": -0.01}}, "structure": {"cell": {"a": 13.679, "b": 3.734, "c": 9.503, "beta": 94.74}, "sites": [["As", "4i", 0.1154, 0, 0.4328], ["As", "4i", 0.2955, 0, 0.8623], ["Se", "4i", 0.1309, 0, 0.9661], ["Se", "4i", 0.2728, 0, 0.3346], ["Se", "4i", 0.4665, 0, 0.7111]], "relaxed_in": "r²SCAN+rVV10", "starting_structure": "a measured one from the Crystallography Open Database", "slab": {"atoms": 40, "thickness_A": 21.3, "surface_cell": {"a": 3.73, "b": 12.3, "gamma": 98.7}}}, "ground_state": {"method": "r²SCAN+rVV10", "program": "dft", "energy_above_hull_meV_per_atom": 14, "magnetic_order": "none"}, "notes_on_the_results": {"notes": ["The remaining notes are on the crystal's structure and ground state.", "The crystal lies 14 meV per atom above another structure of this formula, a measured one (COD 9011471) in space group P2_1/c, whose strongest bonds, judged by their lengths, form layers.", "At its size, the gap in r²SCAN+rVV10 is typically 20 to 40% too narrow, by our tests, and can be under half the real one."]}, "run_times": {"this_property": ["The learned potential PET-OMat, first guess at the structure, which DFT may not use (10 atoms): 5 s on 4 vCPUs (AMD EPYC).", "The learned potential PET-OMat, screening and relaxations of candidate slabs, 3 runs (at most 128 atoms): from 30 s (1 face) to 2.6 min (16 faces) on 16 vCPUs, summing to 4.2 min.", "r²SCAN+rVV10 relaxation in a fixed cell (20 atoms, 18 k-points, cell with vacuum, 6 steps): 89 s on 4 vCPUs (Intel Xeon Platinum 8488C).", "r²SCAN+rVV10 relaxation in a fixed cell, 5 runs (cell with vacuum): from 20 s (30 atoms, 36 k-points, 2 steps) to 41 s (40 atoms, 12 k-points, 5 steps) on 16 vCPUs, summing to 2.6 min.", "r²SCAN+rVV10 single point, 6 runs: from 11 s (10 atoms, 120 k-points) to 31 s (20 atoms, 24 k-points, cell with vacuum) on 4 vCPUs, summing to 2.0 min.", "r²SCAN+rVV10 single point, 6 runs (cell with vacuum): from 14 s (30 atoms, 10 k-points) to 38 s (40 atoms, 24 k-points) on 16 vCPUs (AMD EPYC), summing to 2.3 min.", "r²SCAN+rVV10 single point with band energies, 3 runs (cell with vacuum): from 40 s (30 atoms, 24 k-points, bands at 21 k-points) to 67 s (40 atoms, 24 k-points, bands at 26 k-points) on 16 vCPUs (AMD EPYC), summing to 2.5 min.", "r²SCAN+rVV10 single point with band energies, 2 runs (10 atoms, bands at 1 k-point): 11 s (81 k-points) and 15 s (96 k-points) on 4 vCPUs (AMD EPYC).", "HSE06 single point with band energies (10 atoms, 81 k-points, bands at 9 k-points): 89 s on 16 vCPUs (Intel Xeon).", "HSE06 single point, 3 runs (cell with vacuum): from 5.0 min (20 atoms, 10 k-points) to 44 min (30 atoms, 10 k-points) on 16 vCPUs (AMD EPYC), summing to 55 min.", "Together these used 18 vCPU-hours.", "These runs were for 3 cuts of its faces together."]}}